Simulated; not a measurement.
{"formula": "NiPd8Au2", "space_group": "P-1", "property": "magnetic ground state among collinear orders", "method": {"name": "r²SCAN", "program": "dft", "known_error": "On metals of V to Ni other than oxides and halides in our tests, it told rightly whether a magnet has a net moment or is an antiferromagnet in 82 of 96, made strong magnets' net moments 14% too large on average, and gave moments to 13 of 22 that have no magnetic order. Its competing phases and elements may have used any of our builds. Put on one zero, their energies agreed within 0.13 meV per atom in nine of ten, but about one magnetic run in fifty ended in another state."}, "notes": ["The moments are spins alone, and a site's is that within a sphere whose radius is about 0.4 of its atom's shortest bond.", "A label such as Pd1 counts that element's sites, in the structure's order.", "The values with spin–orbit coupling rest on a further run, with no atom moved and the spins started along c. All the others leave it out.", "Moments that are too large can reverse the polarisation's sign, as they do in iron.", "In our tests r²SCAN made most magnetic metals' net moments too large, a few by over half. A weak moment can be several times too large, and even a large one may not be real."], "caution": "Some of these results are doubtful; see the notes after them.", "values": {"magnetic_order": "ferromagnetic", "kind_of_order_is_decided_in_this_method": true, "net_moment_μB_per_formula_unit": 3.18, "magnetisation_T": 0.22, "site_moments_μB": {"Ni": 1.28, "Pd1": 0.27, "Pd2": 0.26, "Pd3": 0.24, "Pd4": 0.23, "Au": 0.04}, "spin_polarisation_at_fermi_level_percent": -59, "with_spin_orbit": {"sizes_of_spin_moments_μB": {"Ni": 1.28, "Pd": 0.24}, "net_spin_moment_μB_per_formula_unit": 3.1}, "without_it_on_the_same_k_points": {"sizes_of_spin_moments_μB": {"Ni": 1.28, "Pd": 0.26}, "net_spin_moment_μB_per_formula_unit": 3.25}, "list_of_orders": [{"order": "parallel spins", "energy_meV_per_magnetic_atom": 0}, {"order": "spins opposed in none of the Ni–Ni pairs at 4.82 Å and half at 7.31 Å", "energy_meV_per_magnetic_atom": 20}, {"order": "spins opposed in none of the Ni–Ni pairs at 4.82 Å and all at 7.31 Å", "energy_meV_per_magnetic_atom": 36}, {"order": "spins opposed in half of the Ni–Ni pairs at 4.82 Å and none at 7.31 Å", "energy_meV_per_magnetic_atom": 54}, {"order": "spins opposed in all of the Ni–Ni pairs at 4.82 Å and all at 7.31 Å", "energy_meV_per_magnetic_atom": 65}]}, "structure": {"cell": {"a": 4.824, "b": 4.809, "c": 7.313, "alpha": 83.86, "beta": 90.04, "gamma": 80.63}, "sites": [["Ni", "1a", 0, 0, 0], ["Pd", "2i", 0.0912, 0.4507, 0.176], ["Pd", "2i", 0.1794, 0.9073, 0.3546], ["Pd", "2i", 0.2696, 0.3656, 0.5434], ["Pd", "2i", 0.4536, 0.2684, 0.9105], ["Au", "2i", 0.3591, 0.8188, 0.7284]], "relaxed_in": "r²SCAN", "starting_structure": "a calculated one from the Alexandria database"}, "ground_state": {"method": "r²SCAN", "program": "dft", "energy_above_hull_meV_per_atom": 19}, "notes_on_the_results": {"notes": ["By their coarse meshes of k-points, the list's energies can be several meV off.", "The polarisation is averaged over about 0.1 eV, and is negative since it favours the minority spin.", "This is the lowest state found from ten collinear starts. The list's distances and energies, per Ni, are from rougher runs with fewer k-points, on the structure relaxed from parallel spins. With the two compared states relaxed and with the full k-points, the best other state of short period (spins opposed in none of the pairs at 4.82 Å and all at 7.31 Å) lies 35 meV per Ni higher. An order that turns over less often, as with two layers up and two down, or unevenly, as with one spin in four, lies closer to parallel spins, at +19.6 meV per Ni with the full k-points, but isn't counted as the best other state. The list leaves out further states, from +56 up."]}}